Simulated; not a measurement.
{"material": "amorphous Si₉₄Al₆ oxynitride with 13% N", "nominal_atomic_percent": {"Al": 2.11, "N": 8.44, "O": 56.47, "Si": 32.99}, "how_its_cells_were_made": "The learned potential PET-MAD-S 1.6 cooled 6 melts of about 98 atoms (starting temperature 4100 to 4500 K) at 91 to 99 K/ps, with its pressure corrected to DFT's, to 45% of their starting temperature, and then to 300 K in a few ps. VASP, in r²SCAN+rVV10 without spin, then relaxed each glass's atoms and volume at 0 K. Springs kept the hot anions from pairing. So fast a quench leaves more disorder than a real glass has, and the composition may really crystallise or unmix.", "cell": "Number 4 of 6. One cell's values scatter about the glass's.", "atoms_in_the_cell": {"Al": 2, "N": 8, "O": 55, "Si": 32}, "structure": {"method": "A learned potential's quench, last relaxed in r²SCAN+rVV10 by our DFT code.", "cubic_cell_side_angstrom": 10.877, "positions_angstrom": {"Al": [[8.64, 2.81, 4.65], [6.05, 9.39, 5.98]], "N": [[1.13, 9.96, 1.14], [4.22, 9.61, 5.84], [2.55, 9.46, 9.54], [1.04, 0.75, 3.54], [7.94, 4.34, 3.94], [3.77, 3.59, 9.65], [0.13, 7.52, 0.09], [2.53, 7.58, 1.12]], "O": [[3.62, 4.27, 5.44], [9.36, 9.61, 0.79], [10.05, 8.81, 5.6], [6.65, 0.11, 4.86], [8.76, 1.35, 3.7], [6.83, 9.89, 7.43], [9.21, 6.83, 4.05], [3.03, 5.77, 3.06], [7.15, 5.8, 1.87], [1.18, 5.15, 1.49], [5.64, 2.74, 4.81], [7.32, 10.21, 10.07], [9.94, 4.14, 5.07], [7.65, 2.0, 0.23], [5.16, 8.42, 9.39], [3.12, 8.25, 3.77], [7.79, 2.19, 6.06], [3.44, 6.85, 5.98], [6.5, 7.73, 5.7], [10.6, 4.08, 7.49], [5.8, 6.27, 10.67], [4.19, 6.11, 8.67], [0.97, 2.55, 5.72], [8.79, 8.13, 9.59], [4.01, 9.76, 0.58], [9.66, 1.21, 9.74], [1.88, 3.34, 3.48], [0.4, 10.11, 7.75], [6.8, 0.47, 2.24], [5.01, 0.05, 9.17], [1.22, 5.31, 5.55], [0.2, 3.4, 9.93], [6.44, 3.19, 2.1], [10.61, 8.48, 2.83], [9.87, 5.72, 9.43], [1.36, 1.01, 9.49], [2.39, 4.81, 7.63], [8.58, 3.52, 9.13], [3.44, 3.65, 1.54], [3.15, 1.3, 5.02], [5.16, 1.08, 6.68], [7.21, 1.38, 8.59], [2.73, 0.36, 7.44], [0.46, 1.7, 0.96], [6.69, 6.67, 8.16], [5.38, 5.0, 3.62], [1.96, 5.77, 9.97], [5.92, 5.11, 6.21], [8.36, 5.91, 6.27], [5.02, 1.77, 0.59], [7.19, 8.22, 0.89], [1.66, 8.63, 6.03], [10.83, 7.63, 7.97], [5.03, 7.36, 2.15], [8.37, 9.5, 3.67]], "Si": [[6.58, 10.77, 8.73], [4.25, 9.68, 9.81], [2.47, 9.17, 0.42], [3.09, 4.99, 9.08], [10.71, 8.81, 1.24], [8.14, 9.04, 10.76], [1.74, 10.63, 8.54], [6.83, 6.41, 6.57], [2.33, 4.46, 2.43], [7.73, 0.12, 3.56], [6.34, 1.59, 5.71], [6.5, 1.79, 1.32], [8.84, 5.45, 4.79], [3.46, 7.25, 2.55], [0.92, 0.54, 1.98], [0.2, 1.82, 10.23], [5.48, 6.85, 9.21], [0.38, 4.01, 6.05], [8.25, 2.02, 9.62], [1.78, 1.96, 4.41], [2.73, 5.41, 6.17], [0.27, 8.78, 6.83], [10.03, 4.21, 8.98], [3.75, 0.35, 6.2], [1.44, 6.42, 0.47], [5.17, 4.28, 5.05], [10.16, 7.29, 9.43], [4.09, 3.03, 0.22], [6.74, 4.58, 2.83], [9.56, 8.43, 4.08], [6.26, 6.95, 1.19], [3.13, 8.36, 5.4]]}}, "density": {"method": "The volume that VASP's r²SCAN+rVV10 gave after the learned potential's quench.", "known_error": "It was 4% from the measured density (root mean square) in 45 oxide glasses and dense films.", "g_per_cm3": 2.51}, "thermal_conductivity": {"method": "Calculated by the harmonic theory of Allen and Feldman, in r²SCAN+rVV10 without spin, by our plane-wave PAW DFT code. That relaxed the cell's atoms again at its volume, to 0.003 eV/Å, and found its force constants by perturbation theory, at 500 eV and Γ. They were interpolated to 4×4×4 wavevectors, with the long-ranged forces of the Born charges. A mode's diffusivity sums its couplings to the others by the heat flux, and we gave that sum's delta function a Gaussian's standard deviation of 1.6 meV, which is four spacings of the lower half of the modes. The modes have Bose–Einstein statistics, and the structure is frozen at every temperature. Anharmonicity, the long free paths of sound waves, any electrons' heat and a film's interfaces are left out.", "known_error": "It usually reads low, and it failed its check on films. For about 55 bulk oxide glasses at room temperature, it gave a median 0.8 of the measured value, and 0.65 to 1.1 for eight in ten. About a quarter of those were measured as diffusivities, which we multiplied by our own heat capacities. For 19 oxide and nitride films the median was 0.8 too, but that range was 0.5 to 1.6, and it predicted the changes between one laboratory's films no better than assuming none. In–Zn and In–Ga–Zn oxides read 0.45 to 0.75, and no oxide of Hf or Zr could be checked. Other temperatures are nearly unchecked, and the cold values can be much lower still, as Si₃N₄'s was at 100 K.", "at_300_k_w_per_m_k": 1.04, "along_x_y_and_z_at_300_k_w_per_m_k": [0.957, 1.07, 1.1], "by_temperature_w_per_m_k": {"100 K": 0.477, "150 K": 0.694, "200 K": 0.847, "250 K": 0.958, "300 K": 1.04, "400 K": 1.16, "500 K": 1.23, "600 K": 1.28}}, "dielectric_response": {"method": "Perturbation theory in r²SCAN+rVV10 by our DFT code, on a shifted 2×2×2 mesh, with the ions' part from the harmonic modes at Γ. One soft mode can dominate that part in a cell.", "known_error": "These weren't themselves checked against measurements. In 356 oxide cells both constants were a median 2% above those of a method in VASP, whose static constant erred by about 25% against measured oxides. That one was 1.6 to 1.8 times too high for five of nine films with much La or Zr, and only 0.4 to 0.6 of the four highest measured constants, those of Nb₂O₅, SrTa₂O₆, LaLuO₃ and a bismuth borate.", "electronic_dielectric_constant": 2.49, "static_dielectric_constant": 4.71, "mean_born_charges_e": {"Al": 2.65, "N": -1.93, "O": -1.7, "Si": 3.23}}, "run_times": ["r²SCAN+rVV10 relaxation, perturbation theory with a field and Allen–Feldman sums in our DFT code (97 atoms): 376 s on 16 vCPUs (AMD EPYC)."]}